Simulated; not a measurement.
{"formula": "Sc5PS5", "space_group": "C2/m", "property": "plasma frequency and Fermi velocity", "method": {"name": "r²SCAN", "program": "The DFT code and BoltzTraP2 26.3.1", "known_error": "In our tests on 28 metals, its plasma frequencies missed the measured ones by 13% in the median and were mostly too high, most of all in the magnets Fe and FeSn, at 1.7 and 2.6 times the measured."}, "notes": ["BoltzTraP2 interpolated the bands from 262 irreducible k-points. The sums over the Fermi surface are at 300 K, without spin–orbit coupling. The plasma frequency is Drude's, unscreened. All electrons are taken to have one mean free path λ, which isn't calculated. Correlations that make electrons heavier are left out."], "structure": {"cell": {"a": 11.688, "b": 5.209, "c": 7.362, "beta": 108.35}, "sites": [["Sc", "2a", 0, 0, 0], ["Sc", "4i", 0.3367, 0, 0.6655], ["Sc", "4i", 0.3406, 0, 0.1738], ["P", "2b", 0, 0.5, 0], ["S", "2d", 0, 0.5, 0.5], ["S", "4i", 0.1698, 0, 0.3327], ["S", "4i", 0.171, 0, 0.8391]], "relaxed_in": "r²SCAN", "starting_structure": "a calculated one from the Alexandria database"}, "values": {"plasma_frequency_eV": 3.67, "rms_fermi_velocity_1e5_m_per_s": 5.72, "resistivity_times_mean_free_path_1e-16_ohm_m2": 21.8, "lowest_plasma_frequency_eV": 3.12, "highest_plasma_frequency_eV": 4.02, "resistivity_times_mean_free_path_along_best_axis_1e-16_ohm_m2": 18.7, "resistivity_times_mean_free_path_along_worst_axis_1e-16_ohm_m2": 28.1}, "ground_state": {"method": "r²SCAN", "program": "dft", "energy_above_hull_meV_per_atom": 0, "magnetic_order": "none"}, "notes_on_the_results": {"notes": ["The plasma frequency is 4.02 eV along b, 3.82 at 10° from the normal to the ab plane and 3.12 at 10° from a, with a root mean square of 3.67. On their own k-mesh, these sums have 0.31 states per eV and atom at the Fermi level.", "The resistivity times λ is 18.7 × 10⁻¹⁶ Ω m² along b, 20.7 at 5° from the normal to the ab plane and 28.1 at 5° from a, with a harmonic mean of 21.8."]}, "run_times": {"this_property": ["r²SCAN single point with band energies, 3 runs (11 atoms, 240 k-points): from 11 s (bands at 112 k-points) to 14 s (bands at 320 k-points) on 16 vCPUs (AMD EPYC), summing to 37 s.", "BoltzTraP2, band interpolation and Boltzmann transport, 2 runs (11 atoms, 5 bands): 4 s (112 irreducible k-points) and 4 s (262 irreducible k-points) on 4 vCPUs (Intel Xeon).", "Together these used 10 vCPU-minutes."]}}